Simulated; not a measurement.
{"formula": "CoNi9Pt2", "space_group": "P4/mmm", "property": "magnetocrystalline anisotropy and orbital moments", "method": {"name": "r²SCAN with spin–orbit coupling, in the projected form, by second variation, summed by tetrahedra, without the spins' canting", "program": "dft", "known_error": "On 20 ferromagnetic metals in our tests, given their measured structures and orders, it had the measured easy direction for 16 and the anisotropy constant within a factor of two for 10, but another order can reverse its sign. r²SCAN has no unique form for spins that can tilt. On 60 random magnets with small cells, in the DFT code but with smearing, older PAW data and coarser k-meshes, the spin–orbit part in its multicollinear form, which we trust less, differed from the projected form's by a median of 21%, and had the other sign for 6."}, "notes": ["The anisotropy is for 0 K, and includes the dipolar energy. We haven't tested the orbital moments against measurements.", "An element's sites are numbered as they come in the structure.", "The remaining notes are on the crystal's structure and ground state.", "r²SCAN puts the magnetic metals Cr, Fe and Co too low in energy beside many of their compounds, so one that has been made can seem unstable, most of all where that element is among its competing phases.", "r²SCAN can give a metal moments that are too large, or that the real one lacks, and can choose the wrong order."], "caution": "Some of these results are doubtful; see the notes after them.", "values": {"anisotropy_constant_MJ_per_m3": -0.12, "anisotropy_energy_meV_per_magnetic_atom": -0.01, "easy_plane_at_right_angles_to": "c", "direction_is_clear_of_the_k_point_error": false, "spin_magnetisation_T": 0.83, "orbital_moments_μB": {"spins along c": {"Co": 0.069, "Ni1": 0.04, "Ni2": 0.05, "Ni3": 0.01, "Ni4": 0.055, "Pt": 0.109}, "spins along [110]": {"Co": 0.078, "Ni1": 0.053, "Ni2": 0.03, "Ni3": 0.049, "Ni4": 0.045, "Pt": 0.11}}}, "structure": {"cell": {"a": 3.603, "c": 10.601}, "sites": [["Co", "1a", 0, 0, 0], ["Ni", "1c", 0.5, 0.5, 0], ["Ni", "2e", 0, 0.5, 0.5], ["Ni", "2h", 0.5, 0.5, 0.3277], ["Ni", "4i", 0, 0.5, 0.1555], ["Pt", "2g", 0, 0, 0.3289]], "relaxed_in": "r²SCAN", "starting_structure": "a calculated one from the Alexandria database"}, "ground_state": {"method": "r²SCAN", "program": "dft", "energy_above_hull_meV_per_atom": 9, "magnetic_order": "ferromagnetic"}, "notes_on_the_results": {"notes": ["Spin–orbit coupling is added to the collinear state by second variation. In r²SCAN the spin moments within atomic spheres are Co 2.09, Ni1 0.81, Ni2 0.90, Ni3 0.85, Ni4 0.86, Pt 0.33 μB. The magnetic atoms are taken to be those of Co, Ni1, Ni2, Ni3 and Ni4.", "The spins come out lying in the plane at right angles to c. Along c they cost 0.0100 meV per magnetic atom more, so K = −0.116 MJ/m³, to within about 0.082 from the k-points and how they are summed. K is too near its error, so which direction is easier isn't settled.", "In meV per magnetic atom, the energy along [110] less that along c is made of −0.0033 from spin–orbit coupling in second variation with smearing, −0.0048 from removing the smearing and −0.0018 from the dipolar fields between the atoms (without a sample's shape). Half the change in each element's spin–orbit energy is Co −0.0118, Ni −0.0346, Pt +0.0193. That splits what two elements cause together equally between them, and would add up to the first part if second order were exact. Here the shares add up to −0.0272, which is far from it, so they are at best a rough guide to which element causes the anisotropy.", "Orbital moments are means over a site's atoms, projected on orthogonalised (Löwdin) atomic orbitals, in second variation, and positive where parallel to the atom's spin.", "The anisotropy field 2|K|/M would be 0.353 T, but no field, magnetic hardness or energy product is given as a value, since K's sign isn't settled.", "The elements' parts add up to far more than the first part, as second order isn't enough, so second variation may be far off a self-consistent result.", "The dipolar part is summed over the spin density of the run without spin–orbit coupling. It leaves out each atom's field on itself, taking an atom to be all the points that lie nearest to it.", "In its projected form, r²SCAN sees the spin density only along the direction that is being tested, so a tilt of the spins away from that direction has no exchange field. Symmetry lets the spins cant when they lie along some of these directions. The projected form leaves out the energy of that canting, which can exceed the whole anisotropy, and reverse its sign.", "By the DFT code's own check, second variation's spin–orbit part may be off even in sign, through terms of higher order in the coupling or too coarse a k-mesh.", "The finest k-mesh has 7,776 points. The directions' energies are summed on it by tetrahedra, which have no smearing but converge more slowly with the k-mesh. The density, the spin and orbital moments and the elements' shares have a Gaussian smearing of 0.1 eV. The PAW data and the cutoff, of 627 eV, are the defaults of the DFT code."]}, "run_times": {"this_property": ["r²SCAN single point (12 atoms, 288 k-points, spin-polarised): 27 s on 8 vCPUs (Intel Xeon).", "NumPy and SciPy, dipolar sum over the spin density: 6 s on 8 vCPUs (Intel Xeon).", "r²SCAN single point with force-theorem magnetic anisotropy, continued from the converged state, 2 runs (12 atoms, 288 k-points, spin-polarised): 3.3 min (2,304-point k-mesh for the non-self-consistent bands) and 7.6 min (7,776-point k-mesh for the non-self-consistent bands) on 8 vCPUs (Intel Xeon).", "Together these used 92 vCPU-minutes."]}}